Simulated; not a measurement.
{"series": "Capture at the levels of O_C–v_C in diamond", "what_changes": "the charge", "about": "These values are gathered from the members' own records, and the series may have further members that aren't given here. A pair of members is compared in the methods that have both. The methods disagree on it if two put it in opposite orders, each by more than any stated margin, and it's otherwise too close to tell if one is within that margin. Signs are counted likewise. A percentage is null where the mean size is within the margin. Agreement between methods doesn't show that they're right.", "quantities": [{"quantity": "the level above the valence band, in eV", "methods_and_checks": ["DFT, in supercells of 120 to 224 sites, with the screened hybrid HSE06, r²SCAN with 1/ε∞ of exact exchange (DD-r²SCAN), the middle-range hybrid HISS and plain r²SCAN. Each has its own band edges and its own curves, along the line between the two charges' minima. A small v is a vacancy. HSE06's levels passed their lab check, missing 55 measured ones, mostly in Si, Ge and GaN, by 0.13 eV on average (10% of the gap), while HISS's and r²SCAN's failed it. HSE06's differences within a host missed by 0.14 eV, nearly their own mean size, its only three in oxides were about 0.4 eV too shallow, and no gate oxide or silicon nitride was checked."], "members": [{"member": "(+2/+1)", "note": "Its own record has further notes. It's outside the gap in r²SCAN.", "HSE06": 0.31, "DD-r²SCAN": 0.19, "HISS": 0.16, "r²SCAN": -0.05}, {"member": "(+1/0)", "note": "Its own record has further notes.", "HSE06": 1.75, "DD-r²SCAN": 1.91, "HISS": 2.17, "r²SCAN": 1.29}, {"member": "(0/-1)", "note": "Its own record has further notes.", "HSE06": 2.95, "DD-r²SCAN": 2.91, "HISS": 3.24, "r²SCAN": 2.33}, {"member": "(-1/-2)", "note": "Its own record has further notes.", "HSE06": 4.88, "DD-r²SCAN": 5.1, "HISS": 5.44, "r²SCAN": 4.33}], "agreement": {"margin": 0.03, "all methods": {"on_each_member's_sign": {"agree": 3}, "on_each_pair's_order": {"agree": 6, "disagree": 0}}, "DD-r²SCAN against HSE06": {"on_each_member's_sign": {"agree": 4, "disagree": 0}, "on_each_pair's_order": {"agree": 6, "disagree": 0}, "mean_difference": 0.055, "mean_absolute_difference_as_percent_of_the_mean_size": 5.5, "mean_absolute_difference_in_changes_between_members_as_percent_of_their_mean_size": 8.2}, "HISS against HSE06": {"on_each_member's_sign": {"agree": 4, "disagree": 0}, "on_each_pair's_order": {"agree": 6, "disagree": 0}, "mean_difference": 0.28, "mean_absolute_difference_as_percent_of_the_mean_size": 14.4, "mean_absolute_difference_in_changes_between_members_as_percent_of_their_mean_size": 15.2}, "r²SCAN against HSE06": {"on_each_member's_sign": {"agree": 3}, "on_each_pair's_order": {"agree": 6, "disagree": 0}, "mean_difference": -0.497, "mean_absolute_difference_as_percent_of_the_mean_size": 20.1, "mean_absolute_difference_in_changes_between_members_as_percent_of_their_mean_size": 5.8}}}, {"quantity": "the mean of the two charges' relaxation energies, in eV", "methods_and_checks": ["DFT, in supercells of 120 to 224 sites, with the screened hybrid HSE06, r²SCAN with 1/ε∞ of exact exchange (DD-r²SCAN), the middle-range hybrid HISS and plain r²SCAN. Each has its own band edges and its own curves, along the line between the two charges' minima. A small v is a vacancy. These missed their lab check: 20 in HSE06, mostly in GaN, were too large by 0.17 eV on average (53% of their mean), as an offset and not a factor, though changes within a host were good to 28%."], "members": [{"member": "(+2/+1)", "note": "Its own record has further notes.", "HSE06": 0.12, "DD-r²SCAN": 0.12, "HISS": 0.13, "r²SCAN": 0.11}, {"member": "(+1/0)", "note": "Its own record has further notes.", "HSE06": 0.11, "DD-r²SCAN": 0.11, "HISS": 0.12, "r²SCAN": 0.1}, {"member": "(0/-1)", "note": "Its own record has further notes.", "HSE06": 1.19, "DD-r²SCAN": 1.22, "HISS": 1.47, "r²SCAN": 0.81}, {"member": "(-1/-2)", "note": "Its own record has further notes.", "HSE06": 0.26, "DD-r²SCAN": 0.27, "HISS": 0.3, "r²SCAN": 0.14}], "agreement": {"margin": 0.03, "all methods": {"on_each_member's_sign": {"agree": 4, "disagree": 0}, "on_each_pair's_order": {"agree": 4, "disagree": 0, "too_close_to_tell": 2}}, "DD-r²SCAN against HSE06": {"on_each_member's_sign": {"agree": 4, "disagree": 0}, "on_each_pair's_order": {"agree": 5, "disagree": 0}, "mean_difference": 0.01, "mean_absolute_difference_as_percent_of_the_mean_size": 2.4, "mean_absolute_difference_in_changes_between_members_as_percent_of_their_mean_size": 3.0}, "HISS against HSE06": {"on_each_member's_sign": {"agree": 4, "disagree": 0}, "on_each_pair's_order": {"agree": 5, "disagree": 0}, "mean_difference": 0.085, "mean_absolute_difference_as_percent_of_the_mean_size": 20.2, "mean_absolute_difference_in_changes_between_members_as_percent_of_their_mean_size": 24.9}, "r²SCAN against HSE06": {"on_each_member's_sign": {"agree": 4, "disagree": 0}, "on_each_pair's_order": {"agree": 4, "disagree": 0, "too_close_to_tell": 2}, "mean_difference": -0.13, "mean_absolute_difference_as_percent_of_the_mean_size": 31.0, "mean_absolute_difference_in_changes_between_members_as_percent_of_their_mean_size": 36.1}}}, {"quantity": "the classical barrier to capturing a hole, in eV, where the level is in the gap and the curves give one under 2.5", "methods_and_checks": ["DFT, in supercells of 120 to 224 sites, with the screened hybrid HSE06, r²SCAN with 1/ε∞ of exact exchange (DD-r²SCAN), the middle-range hybrid HISS and plain r²SCAN. Each has its own band edges and its own curves, along the line between the two charges' minima. A small v is a vacancy. These missed their lab check: half of 16 in HSE06 were 0.12 to 2.3 eV where the measured activation energy is under 0.09, so a high one doesn't show that the real capture is slow."], "members": [{"member": "(+2/+1)", "note": "Its own record has further notes.", "HSE06": 0.09, "DD-r²SCAN": 0.01, "HISS": 0.0}, {"member": "(+1/0)", "note": "Its own record has further notes. HSE06's is over 2.5. r²SCAN's rests on an extended curve."}, {"member": "(0/-1)", "note": "Its own record has further notes. HSE06's is not found, as the level stops moving. r²SCAN's rests on an extended curve."}, {"member": "(-1/-2)", "note": "Its own record has further notes. HSE06's is over 2.5."}]}]}